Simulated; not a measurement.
{"formula": "La2S3", "space_group": "Pnma", "property": "relaxed structure and ground state", "method": {"name": "PBE0", "program": "dft", "in_general": "The crystal is relaxed with density functional theory in a plane-wave PAW code, using PBE0, a hybrid functional with a quarter of exact exchange, with spin. DFT starts from a learned potential's guess (PET-MAD or PET-OMat) where that lies near the starting structure, and from the starting structure too where the guess goes far. A few collinear magnetic orders are tried wherever a moment survives, and the relaxation keeps the starting symmetry unless such an order lowers it. All this is at 0 K, for perfectly ordered crystals, without zero-point energy, spin–orbit coupling, a Hubbard U or long-range dispersion forces. Here r²SCAN relaxes each crystal first and searches its magnetic orders. PBE0 then relaxes it again on a coarser k-mesh, and its energy is corrected to the usual mesh by the change that r²SCAN shows between the two. In HSE06, where we tested it, that leaves an error of about 2 meV per atom in an insulator, and up to 20 in a metal. Where both functionals give a crystal no moments and a gap of over 0.15 eV, and r²SCAN shows that the coarser mesh displaces its structure, that is corrected in the same way.", "caveats": ["PBE0 is meant for wide gaps. In our tests, those that it put under 5 eV were 0.5 eV too wide on average, though ZnO's and AgCl's were a little too narrow."]}, "structure": {"cell": {"a": 7.596, "b": 4.147, "c": 15.881}, "sites": [["La", "4c", 0.1474, 0.25, 0.2043], ["La", "4c", 0.2644, 0.25, 0.9556], ["S", "4c", 0.0111, 0.25, 0.3904], ["S", "4c", 0.1449, 0.25, 0.7806], ["S", "4c", 0.3717, 0.25, 0.5671]], "relaxed_in": "PBE0", "starting_structure": "a measured one from the Crystallography Open Database", "before_relaxation": {"space_group": "Pnma", "cell": {"a": 7.66, "b": 4.22, "c": 15.95}, "sites": [["La", "4c", 0.146, 0.25, 0.204], ["La", "4c", 0.265, 0.25, 0.955], ["S", "4c", 0.009, 0.25, 0.391], ["S", "4c", 0.144, 0.25, 0.779], ["S", "4c", 0.371, 0.25, 0.566]]}}, "values": {"volume_Å3_per_atom": 25.01, "density_g_per_cm3": 4.97, "formation_energy_eV_per_atom": -2.474, "band_gap_eV": 2.43, "least_direct_gap_eV": 2.43, "magnetic_order": "none"}, "measured": ["Measured at an unlisted temperature: a = 7.660 Å, b = 4.220 Å and c = 15.950 Å (Materials Research Bulletin 4, 227, 1969; COD 1527122). The relaxed volume is 3.0% smaller. In the measured cell, the relaxed fractional coordinates put every atom within 0.03 Å of its measured place."], "notes_on_the_results": {"notes": ["Relaxed La₂S₃: space group Pnma, 20 atoms in the primitive cell, 25.01 Å³ per atom, 4.97 g/cm³", "Neighbours: La1 has 8 S at 2.87 to 3.15 Å. La2 has 7 S at 2.88 to 3.08 Å. S1 has 5 La at 2.88 to 3.15 Å. S2 has 5 La (2 at 2.87, 1 at 2.92 and 2 at 3.05 Å). S3 has 5 La (2 at 2.92, 1 at 3.00 and 2 at 3.01 Å).", "Formation energy: −2.474 eV per atom, from double hcp La (space group P6_3/mmc) and orthorhombic S₈ (space group Fddd).", "Magnetism: no moments.", "r²SCAN had relaxed the crystal to 25.27 Å³ per atom.", "Band gap (PBE0): 2.43 eV, direct, at Γ. On this structure r²SCAN's gap is 1.33 eV, and direct. PBE0 is meant for wide gaps. In our tests, those that it put under 5 eV were 0.5 eV too wide on average, though ZnO's and AgCl's were a little too narrow."]}, "run_times": {"this_calculation": ["r²SCAN single point, 3 runs (20 atoms): from 7 s (18 k-points) to 58 s (16 k-points, spin-polarised) on 4 vCPUs (AMD EPYC), summing to 85 s.", "r²SCAN single point (20 atoms, 96 k-points): 12 s on 16 vCPUs (Intel Xeon).", "r²SCAN relaxation (20 atoms, 16 k-points, 5 steps): 24 s on 4 vCPUs (AMD EPYC).", "PBE0 relaxation (20 atoms, 18 k-points, 4 steps): 60 s on 16 vCPUs (AMD EPYC).", "r²SCAN single point with band energies (20 atoms, 24 k-points, bands at 44 k-points): 12 s on 16 vCPUs (Intel Xeon).", "r²SCAN single point with band energies (20 atoms, 24 k-points, bands at 4 k-points): 34 s on 4 vCPUs (AMD EPYC).", "PBE0 single point with band energies (20 atoms, 30 k-points, bands at 1 k-point): 50 s on 32 vCPUs (Intel Xeon).", "Together these used 59 vCPU-minutes."]}}